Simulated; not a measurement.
{"formula": "Ca2ZnWO6", "space_group": "C2/m", "property": "elastic stiffness", "method": {"name": "r²SCAN, from the stresses under strains of about 1% with the atoms relaxed, at 0 K", "program": "dft", "known_error": "In our tests of r²SCAN on semiconductors and insulators without moments, the bulk modulus was typically 6% from the measured one (167 crystals), and the shear modulus 4%, mostly too high (57)."}, "notes": ["The constants are the independent ones, in Voigt's notation, with x along a and y in the plane of a and b.", "The first three moduli are a polycrystal's, as Hill's means of Reuss's and Voigt's bounds, and they give the sound speeds and the Debye temperature. The hydrostatic bulk modulus is a single crystal's, in the limit of zero pressure. The minimum conductivity is Cahill's estimate of what vibrations alone would carry in the same solid fully disordered, at high temperature, and isn't the crystal's.", "An elastically stable crystal can still have unstable vibrations.", "The values leave out spin–orbit coupling.", "The remaining notes are on the crystal's structure and ground state.", "In a wide-gap oxide of Ti, V, Nb, Ta, Mo or W, the gap in r²SCAN is typically 0 to 15% below the measured edge of absorption, by our tests.", "With spin–orbit coupling a gap in r²SCAN is usually too narrow, so it needn't be nearer the real one than the gap without."], "values": {"bulk_modulus_GPa": 155, "shear_modulus_GPa": 62.3, "young_modulus_GPa": 165, "poisson_ratio": 0.32, "elastically_stable": true, "elastic_constants_GPa": {"C11": 249, "C12": 96.9, "C13": 118, "C22": 253, "C23": 107, "C33": 271, "C44": 56.1, "C55": 62.3, "C66": 51.2, "C15": -22.6, "C25": -2.6, "C35": -24.8, "C46": 8.9}, "density_g_per_cm3": 6.02, "hydrostatic_bulk_modulus_GPa": 153, "bulk_modulus_bounds_GPa": [153, 158], "shear_modulus_bounds_GPa": [60.6, 64.0], "universal_anisotropy_index": 0.31, "bulk_over_shear_modulus": 2.49, "young_moduli_along_x_y_z_GPa": [182, 196, 194], "linear_compressibilities_along_x_y_z_per_TPa": [2.39, 2.24, 1.91], "longitudinal_sound_speed_km_per_s": 6.29, "transverse_sound_speed_km_per_s": 3.22, "mean_sound_speed_km_per_s": 3.61, "debye_temperature_K": 472, "minimum_lattice_thermal_conductivity_W_per_m_K": 1.4}, "structure": {"cell": {"a": 9.498, "b": 5.493, "c": 5.497, "beta": 125.02}, "sites": [["Ca", "4i", 0.2499, 0, 0.7313], ["Zn", "2a", 0, 0, 0], ["W", "2d", 0, 0.5, 0.5], ["O", "4i", 0.2648, 0, 0.1642], ["O", "8j", 0.0551, 0.2567, 0.3168]], "relaxed_in": "r²SCAN", "starting_structure": "a calculated one from the Alexandria database"}, "ground_state": {"method": "r²SCAN", "program": "dft", "energy_above_hull_meV_per_atom": 40, "magnetic_order": "none"}, "run_times": {"this_property": ["r²SCAN relaxation in a fixed cell for the elastic constants, 9 runs (10 atoms, 162 k-points): from 5 s (1 step) to 18 s (5 steps) on 16 vCPUs (AMD EPYC), summing to 91 s."]}}